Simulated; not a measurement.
{"formula": "Y2Cu2O5", "space_group": "Pnma", "property": "altermagnetism and spin splitting", "method": {"name": "r²SCAN", "program": "dft", "known_error": "Its classing of a given order agreed with a second analysis for all 137 antiferromagnets in our tests, so it is as sure as the calculated order and structure."}, "notes": ["The remaining notes are on the crystal's structure and ground state.", "A real form can lie above another if it is made at high pressure or temperature. DFT can also misrank two forms, as r²SCAN puts rutile above anatase, and hcp Co above bcc.", "r²SCAN can choose the wrong magnetic order, or give one to a crystal that really has none."], "caution": "The crystal's structure or ground state is in some doubt; see the notes after the results.", "structure": {"cell": {"a": 6.199, "b": 11.182, "c": 7.133}, "sites": [["Y", "8d", 0.2483, 0.0223, 0.1201], ["Cu", "4c", 0.4095, 0.25, 0.8811], ["Cu", "4c", 0.4301, 0.25, 0.352], ["O", "4c", 0.2509, 0.25, 0.1175], ["O", "8d", 0.0684, 0.5874, 0.3568], ["O", "8d", 0.0982, 0.588, 0.8882]], "relaxed_in": "r²SCAN", "starting_structure": "a measured one from the Crystallography Open Database"}, "values": {"is_altermagnet": false, "largest_spin_moment_within_a_sphere_μB": 0.54, "best_other_order_less_best_altermagnet_meV_per_magnetic_atom": -2.8}, "ground_state": {"method": "r²SCAN", "program": "dft", "energy_above_hull_meV_per_atom": 47, "magnetic_order": "antiferromagnetic"}, "notes_on_the_results": {"notes": ["In the calculated order, spins are opposed in all of the Cu1–Cu2 pairs at 3.36 Å and in all of the Cu2–Cu2 pairs at 3.42 Å. An element's sites are numbered as they come in the structure. The real crystal's pattern can be another.", "It isn't an altermagnet, since a translation takes one spin's atoms to the other's, which makes the two spins' bands the same at every k-point. Of the orders that were searched, the best altermagnet lies 2.8 meV per Cu higher. That compares the best order of each sort on the structure and k-points of the search's rougher runs, and so leaves out what each gains by relaxing.", "The remaining notes are on the crystal's structure and ground state.", "Another structure of this formula, a measured one (COD 1539599) in space group Pna2_1, lies 16 meV per atom below the crystal.", "Without a U, the gap in r²SCAN of a compound with moments on an open d shell can be several times too narrow."]}}